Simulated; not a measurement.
{"material": "Pd(111) on PdCoO₂(01−12) (delafossite structure)", "family": "metal films on metallic oxides", "design": {"metal": "Pd(111)", "substrate": "PdCoO2(01-12)"}, "interface": "Pd(111) on PdCoO₂(01−12) (delafossite structure)", "metal_structure": "fcc", "model": "A clean film on a clean face, at 0 K. It is strained to a common cell with at least six of its atoms to a layer, and never to a smaller one or a multiple of that, even where the two lattices match, so it usually meets the face at many different sites. The work of adhesion is the work to part them, or twice the metal's surface energy if that is less. The contact angle follows from it by the Young–Dupré equation.", "method": "r²SCAN+rVV10 with PAW at 450 eV, in the DFT code. The learned potential PET-MAD searched for the face's reconstruction and the film's placing, and DFT relaxed the lowest that it found, with the ceramic's lower half held and the film's outer layers rigid. There is no dipole correction. Each material's crystal and surface energy, and an insulator's band edges, were calculated once beforehand, and aren't among this design's timed runs.", "check_against_measurements": {"summary": "No measurement of wetting was found for these crystals, so the values are unchecked. On insulating oxides and halides, the same method's changes were 0.73 J/m² off, against 0.84 for predicting none.", "properties": {}}, "known_limit": "There is no Hubbard U, and no spin unless the metal is a magnet, so the oxide's metal ions at the cut face may be poorly described.", "work_of_adhesion_J_per_m2": 2.18, "work_to_part_J_per_m2": 2.18, "work_to_part_before_sides_relax_J_per_m2": 2.35, "work_to_part_by_PET_MAD_J_per_m2": 1.67, "contact_angle_degrees": 81, "metal_surface_energy_J_per_m2": 1.89, "ceramic_surface_energy_mean_of_both_faces_J_per_m2": 1.72, "first_layer_above_highest_ceramic_atom_angstrom": 1.89, "first_layer_to_nearest_ceramic_atom": {"Pd–O": {"least_angstrom": 2.05, "mean_angstrom": 2.63}, "Pd–Co": {"least_angstrom": 2.48, "mean_angstrom": 3.08}, "Pd–Pd": {"least_angstrom": 2.62, "mean_angstrom": 3.12}}, "in_the_top_angstrom_of_a_cell_of_the_bare_face": "2 O, 1 Co and 1 Pd", "area_angstrom2": 103.4, "film_principal_strains": [0.0512, -0.0623], "angle_as_laid_between_film_shortest_in_plane_bond_and_face_shortest_repeat_degrees": 23.5, "k_mesh": [3, 3, 1], "crystals": ["PdCoO₂ is indexed in R-3m, with a = 2.814 Å, c = 17.721 Å, as DFT relaxed it. It started from the Materials Project's entry mp-18919, which PET-MAD relaxed first."], "structure_relaxed_by_PET_MAD": {"cell_angstrom": [[8.441, 6.126, 0.0], [-8.441, 6.126, 0.0], [0.0, 0.0, 27.813]], "elements": ["O", "O", "O", "O", "O", "O", "Co", "Co", "Co", "Co", "Co", "Co", "Pd", "Pd", "Pd", "Pd", "Pd", "Pd", "O", "O", "O", "O", "O", "O", "O", "O", "O", "O", "O", "O", "Co", "Co", "Co", "Co", "Co", "Co", "Pd", "Pd", "Pd", "Pd", "Pd", "Pd", "O", "O", "O", "O", "O", "O", "O", "O", "O", "O", "O", "O", "Co", "Co", "Co", "Co", "Co", "Co", "Pd", "Pd", "Pd", "Pd", "Pd", "Pd", "O", "O", "O", "O", "O", "O", "O", "O", "O", "O", "O", "O", "Co", "Co", "Co", "Co", "Co", "Co", "Pd", "Pd", "Pd", "Pd", "Pd", "Pd", "O", "O", "O", "O", "O", "O", "Pd", "Pd", "Pd", "Pd", "Pd", "Pd", "Pd", "Pd", "Pd", "Pd", "Pd", "Pd", "Pd", "Pd", "Pd", "Pd", "Pd", "Pd", "Pd", "Pd", "Pd", "Pd", "Pd", "Pd", "Pd", "Pd", "Pd", "Pd", "Pd", "Pd", "Pd", "Pd", "Pd", "Pd", "Pd", "Pd", "Pd", "Pd", "Pd", "Pd", "Pd", "Pd", "Pd", "Pd", "Pd", "Pd", "Pd", "Pd", "Pd", "Pd", "Pd", "Pd", "Pd", "Pd", "Pd", "Pd", "Pd", "Pd", "Pd", "Pd", "Pd", "Pd", "Pd", "Pd"], "positions_angstrom": [[2.814, 3.186, 5.5], [-2.814, 9.313, 5.5], [-0.0, 3.186, 5.5], [-0.0, 9.313, 5.5], [2.814, 9.313, 5.5], [-2.814, 3.186, 5.5], [4.22, 4.24, 6.032], [-1.407, 10.366, 6.032], [1.406, 4.24, 6.032], [1.406, 10.366, 6.032], [-4.221, 4.24, 6.032], [-1.407, 4.24, 6.032], [-5.628, 7.431, 6.061], [-2.814, 7.431, 6.061], [-0.001, 1.305, 6.061], [-0.001, 7.431, 6.061], [2.813, 7.431, 6.061], [5.627, 7.431, 6.061], [2.813, 5.458, 6.496], [5.627, 5.458, 6.496], [-0.0, 5.458, 6.496], [-0.0, 11.585, 6.496], [-5.628, 5.458, 6.496], [-2.814, 5.458, 6.496], [4.22, 3.857, 7.834], [-1.407, 9.984, 7.834], [1.407, 3.857, 7.834], [1.407, 9.984, 7.834], [-4.221, 3.857, 7.834], [-1.407, 3.857, 7.834], [2.814, 5.002, 8.335], [5.627, 5.002, 8.335], [-0.0, 5.002, 8.335], [-0.0, 11.128, 8.335], [-5.628, 5.002, 8.335], [-2.814, 5.002, 8.335], [-4.221, 8.062, 8.358], [-1.407, 8.062, 8.358], [1.406, 1.936, 8.358], [1.406, 8.062, 8.358], [4.22, 8.062, 8.358], [-1.407, 1.936, 8.358], [-4.221, 6.143, 8.875], [-1.407, 6.143, 8.875], [-7.034, 6.143, 8.875], [1.407, 6.143, 8.875], [4.22, 6.143, 8.875], [7.034, 6.143, 8.875], [2.814, 4.523, 10.176], [5.629, 4.521, 10.17], [-0.001, 4.528, 10.179], [0.0, 10.645, 10.17], [-5.627, 4.521, 10.171], [-2.812, 4.529, 10.176], [4.225, 5.66, 10.706], [7.035, 5.653, 10.706], [1.404, 5.66, 10.72], [-7.039, 5.651, 10.71], [-4.223, 5.66, 10.711], [-1.406, 5.664, 10.724], [2.813, 2.597, 10.702], [-2.812, 8.724, 10.708], [0.002, 2.598, 10.703], [-0.003, 8.72, 10.703], [2.815, 8.72, 10.697], [-2.806, 2.601, 10.692], [-5.636, 6.791, 11.243], [-2.817, 6.797, 11.253], [-0.001, 0.666, 11.239], [-0.0, 6.802, 11.253], [2.818, 6.794, 11.244], [5.638, 6.8, 11.221], [4.248, 5.196, 12.544], [7.028, 5.171, 12.551], [1.408, 5.181, 12.569], [-7.051, 5.157, 12.552], [-4.228, 5.184, 12.548], [-1.406, 5.202, 12.58], [-5.642, 6.326, 13.07], [-2.84, 6.352, 13.093], [-0.017, 0.184, 13.079], [0.013, 6.338, 13.129], [2.84, 6.323, 13.083], [5.636, 6.355, 13.068], [4.22, 3.275, 13.029], [-1.402, 9.368, 13.077], [1.426, 3.236, 13.049], [1.404, 9.351, 13.031], [-4.22, 3.239, 13.011], [-1.395, 3.266, 13.033], [-4.277, 7.479, 13.554], [-1.426, 7.433, 13.605], [1.391, 1.285, 13.558], [1.455, 7.443, 13.582], [4.244, 7.451, 13.57], [-1.398, 1.337, 13.551], [-0.134, 8.679, 15.594], [2.011, 10.138, 15.498], [-0.584, 11.296, 15.381], [-3.342, 12.339, 15.518], [2.343, 7.395, 15.582], [4.137, 11.614, 15.432], [1.527, 12.843, 15.528], [-1.26, 13.902, 15.599], [4.537, 8.909, 15.623], [6.266, 13.182, 15.581], [3.656, 14.33, 15.556], [0.821, 15.487, 15.604], [6.638, 10.447, 15.488], [-2.737, 9.777, 15.451], [2.949, 16.986, 15.299], [8.735, 11.95, 15.539], [0.846, 7.425, 17.844], [2.959, 8.961, 17.837], [0.37, 10.146, 17.804], [-2.246, 11.281, 17.766], [-4.937, 12.422, 17.761], [5.088, 10.477, 17.795], [2.49, 11.664, 17.756], [-0.124, 12.798, 17.797], [-2.814, 13.924, 17.849], [7.204, 11.994, 17.831], [4.624, 13.161, 17.797], [1.995, 14.341, 17.822], [-0.701, 15.458, 17.819], [6.692, 14.738, 17.831], [4.075, 15.896, 17.734], [1.433, 17.002, 17.805], [1.956, 6.291, 20.066], [4.066, 7.823, 20.066], [1.428, 8.971, 20.066], [-1.209, 10.12, 20.066], [-3.847, 11.269, 20.066], [6.177, 9.354, 20.066], [3.539, 10.503, 20.066], [0.901, 11.652, 20.066], [-1.737, 12.8, 20.066], [8.287, 10.886, 20.066], [5.649, 12.034, 20.066], [3.011, 13.183, 20.066], [0.373, 14.332, 20.066], [7.759, 13.566, 20.066], [5.122, 14.715, 20.066], [2.484, 15.863, 20.066], [-0.154, 8.844, 22.313], [1.956, 10.375, 22.313], [-0.682, 11.524, 22.313], [-3.32, 12.673, 22.313], [2.484, 7.695, 22.313], [4.066, 11.907, 22.313], [1.428, 13.056, 22.313], [-1.209, 14.204, 22.313], [4.594, 9.226, 22.313], [6.177, 13.438, 22.313], [3.539, 14.587, 22.313], [0.901, 15.736, 22.313], [6.704, 10.758, 22.313], [-2.792, 9.992, 22.313], [3.011, 17.267, 22.313], [8.814, 12.29, 22.313]]}, "structure_relaxed_by_DFT": {"cell_angstrom": [[8.441, 6.126, 0.0], [-8.441, 6.126, 0.0], [0.0, 0.0, 27.813]], "elements": ["O", "O", "O", "O", "O", "O", "Co", "Co", "Co", "Co", "Co", "Co", "Pd", "Pd", "Pd", "Pd", "Pd", "Pd", "O", "O", "O", "O", "O", "O", "O", "O", "O", "O", "O", "O", "Co", "Co", "Co", "Co", "Co", "Co", "Pd", "Pd", "Pd", "Pd", "Pd", "Pd", "O", "O", "O", "O", "O", "O", "O", "O", "O", "O", "O", "O", "Co", "Co", "Co", "Co", "Co", "Co", "Pd", "Pd", "Pd", "Pd", "Pd", "Pd", "O", "O", "O", "O", "O", "O", "O", "O", "O", "O", "O", "O", "Co", "Co", "Co", "Co", "Co", "Co", "Pd", "Pd", "Pd", "Pd", "Pd", "Pd", "O", "O", "O", "O", "O", "O", "Pd", "Pd", "Pd", "Pd", "Pd", "Pd", "Pd", "Pd", "Pd", "Pd", "Pd", "Pd", "Pd", "Pd", "Pd", "Pd", "Pd", "Pd", "Pd", "Pd", "Pd", "Pd", "Pd", "Pd", "Pd", "Pd", "Pd", "Pd", "Pd", "Pd", "Pd", "Pd", "Pd", "Pd", "Pd", "Pd", "Pd", "Pd", "Pd", "Pd", "Pd", "Pd", "Pd", "Pd", "Pd", "Pd", "Pd", "Pd", "Pd", "Pd", "Pd", "Pd", "Pd", "Pd", "Pd", "Pd", "Pd", "Pd", "Pd", "Pd", "Pd", "Pd", "Pd", "Pd"], "positions_angstrom": [[2.814, 3.186, 5.5], [-2.814, 9.313, 5.5], [-0.0, 3.186, 5.5], [-0.0, 9.313, 5.5], [2.814, 9.313, 5.5], [-2.814, 3.186, 5.5], [4.22, 4.24, 6.032], [-1.407, 10.366, 6.032], [1.406, 4.24, 6.032], [1.406, 10.366, 6.032], [-4.221, 4.24, 6.032], [-1.407, 4.24, 6.032], [-5.628, 7.431, 6.061], [-2.814, 7.431, 6.061], [-0.001, 1.305, 6.061], [-0.001, 7.431, 6.061], [2.813, 7.431, 6.061], [5.627, 7.431, 6.061], [2.813, 5.458, 6.496], [5.627, 5.458, 6.496], [-0.0, 5.458, 6.496], [-0.0, 11.585, 6.496], [-5.628, 5.458, 6.496], [-2.814, 5.458, 6.496], [4.22, 3.857, 7.834], [-1.407, 9.984, 7.834], [1.407, 3.857, 7.834], [1.407, 9.984, 7.834], [-4.221, 3.857, 7.834], [-1.407, 3.857, 7.834], [2.814, 5.002, 8.335], [5.627, 5.002, 8.335], [-0.0, 5.002, 8.335], [-0.0, 11.128, 8.335], [-5.628, 5.002, 8.335], [-2.814, 5.002, 8.335], [-4.221, 8.062, 8.358], [-1.407, 8.062, 8.358], [1.406, 1.936, 8.358], [1.406, 8.062, 8.358], [4.22, 8.062, 8.358], [-1.407, 1.936, 8.358], [-4.221, 6.143, 8.875], [-1.407, 6.143, 8.875], [-7.034, 6.143, 8.875], [1.407, 6.143, 8.875], [4.22, 6.143, 8.875], [7.034, 6.143, 8.875], [2.814, 4.513, 10.172], [5.631, 4.51, 10.166], [-0.0, 4.517, 10.175], [0.001, 10.633, 10.168], [-5.627, 4.51, 10.168], [-2.812, 4.519, 10.172], [4.228, 5.655, 10.695], [7.038, 5.646, 10.698], [1.406, 5.655, 10.712], [-7.038, 5.645, 10.701], [-4.222, 5.653, 10.704], [-1.404, 5.66, 10.715], [2.811, 2.587, 10.69], [-2.812, 8.714, 10.697], [0.002, 2.587, 10.688], [-0.002, 8.708, 10.693], [2.814, 8.71, 10.684], [-2.807, 2.59, 10.675], [-5.635, 6.787, 11.223], [-2.817, 6.794, 11.232], [0.002, 0.663, 11.22], [0.002, 6.796, 11.234], [2.82, 6.791, 11.222], [5.64, 6.795, 11.197], [4.25, 5.183, 12.511], [7.029, 5.156, 12.523], [1.414, 5.167, 12.538], [-7.047, 5.145, 12.52], [-4.227, 5.172, 12.524], [-1.407, 5.193, 12.547], [-5.643, 6.311, 13.05], [-2.838, 6.335, 13.07], [-0.016, 0.166, 13.058], [0.019, 6.324, 13.106], [2.845, 6.306, 13.057], [5.639, 6.34, 13.045], [4.22, 3.256, 12.979], [-1.402, 9.345, 13.036], [1.422, 3.211, 12.999], [1.412, 9.332, 12.99], [-4.222, 3.218, 12.961], [-1.394, 3.25, 12.982], [-4.275, 7.472, 13.529], [-1.427, 7.426, 13.587], [1.392, 1.274, 13.544], [1.465, 7.433, 13.569], [4.249, 7.442, 13.542], [-1.391, 1.333, 13.521], [-0.125, 8.651, 15.539], [2.012, 10.102, 15.451], [-0.599, 11.284, 15.36], [-3.329, 12.306, 15.487], [2.37, 7.364, 15.548], [4.139, 11.573, 15.412], [1.541, 12.806, 15.493], [-1.252, 13.878, 15.549], [4.549, 8.892, 15.564], [6.273, 13.156, 15.546], [3.658, 14.292, 15.504], [0.828, 15.476, 15.546], [6.658, 10.423, 15.446], [-2.731, 9.733, 15.402], [2.968, 16.959, 15.265], [8.743, 11.943, 15.521], [0.847, 7.434, 17.783], [2.966, 8.963, 17.77], [0.374, 10.146, 17.744], [-2.238, 11.276, 17.714], [-4.93, 12.42, 17.715], [5.094, 10.482, 17.739], [2.488, 11.666, 17.699], [-0.129, 12.8, 17.746], [-2.815, 13.929, 17.782], [7.206, 11.999, 17.782], [4.62, 13.16, 17.74], [1.989, 14.342, 17.752], [-0.696, 15.463, 17.753], [6.694, 14.738, 17.762], [4.076, 15.893, 17.675], [1.447, 17.004, 17.746], [1.944, 6.315, 19.99], [4.054, 7.847, 19.99], [1.417, 8.995, 19.99], [-1.221, 10.144, 19.99], [-3.859, 11.293, 19.99], [6.165, 9.378, 19.99], [3.527, 10.527, 19.99], [0.889, 11.676, 19.99], [-1.749, 12.824, 19.99], [8.275, 10.91, 19.99], [5.637, 12.058, 19.99], [2.999, 13.207, 19.99], [0.362, 14.356, 19.99], [7.747, 13.59, 19.99], [5.11, 14.739, 19.99], [2.472, 15.888, 19.99], [-0.166, 8.868, 22.237], [1.944, 10.399, 22.237], [-0.694, 11.548, 22.237], [-3.332, 12.697, 22.237], [2.472, 7.719, 22.237], [4.054, 11.931, 22.237], [1.417, 13.08, 22.237], [-1.221, 14.228, 22.237], [4.582, 9.251, 22.237], [6.165, 13.462, 22.237], [3.527, 14.611, 22.237], [0.889, 15.76, 22.237], [6.692, 10.782, 22.237], [-2.804, 10.016, 22.237], [2.999, 17.291, 22.237], [8.802, 12.314, 22.237]]}, "run_times": ["search of a film's placings with PET-MAD (160 atoms): 71 s on 16 vCPUs (AMD EPYC).", "r²SCAN+rVV10 relaxation of a slab, 5 runs (64 to 160 atoms): 48 to 427 s each on 16 vCPUs (AMD EPYC, Intel Xeon)."]}